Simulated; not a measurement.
{"formula": "SrSbTe2F", "space_group": "P4/nmm", "property": "refractive index and optical absorption", "method": {"name": "r²SCAN+rVV10 by independent particles, moved to HSE06's gap, without excitons, local fields, phonons or spin–orbit coupling", "program": "dft"}, "notes": ["Coordinates of k are in the reciprocal axes of the conventional cell.", "The remaining notes are on the crystal's structure and ground state.", "Without spin–orbit coupling, a narrow gap in r²SCAN+rVV10 of a compound of Sb, Te, Hg or Tl can be too wide as well as too narrow."], "caution": "Some of these results are doubtful; see the notes after them.", "structure": {"origin_choice": 2, "cell": {"a": 4.281, "c": 15.387}, "sites": [["Sr", "2c", 0.25, 0.25, 0.0866], ["Sb", "2c", 0.25, 0.25, 0.6347], ["Te", "2c", 0.25, 0.25, 0.3967], ["Te", "2c", 0.25, 0.25, 0.8137], ["F", "2a", 0.75, 0.25, 0]], "relaxed_in": "r²SCAN+rVV10", "starting_structure": "a calculated one from the Alexandria database"}, "values": {"refractive_index_at_589_nm": null, "onset_of_direct_absorption_at_1_per_μm_eV": null}, "ground_state": {"method": "r²SCAN+rVV10", "program": "dft", "energy_above_hull_meV_per_atom": 33, "magnetic_order": "none"}, "notes_on_the_results": {"notes": ["The unshifted direct gap is under 0.15 eV. The dipoles grow as one over that gap, and a shift doesn't shrink them, so the absorption near the edge can be far too high. So none of the figures in these notes is given as a value.", "Optical spectrum by independent particles, in the DFT code with r²SCAN+rVV10, without excitons, local fields, phonons or spin–orbit coupling. Every transition is moved up by 0.08 eV, which makes the least direct gap 0.15 eV, as in HSE06. That is also its band gap.", "The transition across r²SCAN+rVV10's least direct gap, at a point near k = (0.47, 0, 0.1), is allowed: its Kane energy 2|p|²/m is 4.00 eV, as a mean over polarisations (6.0 across c and 0.00 along c).", "Averaged over polarisations, absorption reaches 1 per μm (10⁴ cm⁻¹) at 0.15 eV, which is at the band gap of 0.15 eV, and 10 per μm at 0.47 eV. At 589 nm (2.10 eV) it is 51 per μm.", "Some polarisation reaches 1 per μm at 0.15 eV, and at 0.59 eV all of them do, a spread of 0.44 eV. By axis, it is first reached at 0.15 eV across c and 0.59 eV along c.", "Up to 7 eV, the mean ε₂, smoothed by 0.1 eV, has peaks of 106 at 0.8 eV, 13 at 3.6 eV and 6.9 at 6.3 eV.", "With the ions held, the mean permittivity is 82.50 in the static limit, for a long-wave index of 9.08 and a birefringence of 7.683. At 589 nm the mean refractive index is 1.24 (1.15 across c and 3.25 along c), with a birefringence of 2.103. That photon's energy lies above the direct gap, so the index there is the real part of a complex one, and can change fast with the wavelength. The mean index rises by 0.0232 from 656 to 486 nm, for an Abbe number of 10.3, which doesn't count, since the crystal absorbs at or near those wavelengths.", "Sunlight (AM1.5G) offers 69.0 mA/cm² above the band gap of 0.15 eV, of which a film 500 nm thick on a mirror, with no reflection at its front, absorbs 69.0. With only the radiative loss of a perfect absorber with that gap, the film's efficiency would be 0.6%.", "The shift exceeds the gap that it corrects, so the strength of the absorption near the edge is uncertain. Local fields would lower the index and the absorption most for light polarised perpendicular to its layers. If p, d or f levels of Sb and Te form a band edge, spin–orbit coupling mixes them, which can shrink the spread between polarisations."], "on_the_method": {"known_error": "Our tests don't cover a spectrum that fails its checks."}}, "run_times": {"this_property": ["HSE06 single point with band energies, 6 runs (10 atoms, 50 k-points): from 17 s (bands at 9 k-points) to 33 s (bands at 10 k-points) on 16 vCPUs (AMD EPYC), summing to 2.4 min.", "r²SCAN+rVV10 single point with independent-particle optics (10 atoms, 128 k-points, 125 bands, k·p interpolation between the k-points): 69 s on 4 vCPUs (AMD EPYC).", "r²SCAN+rVV10 single point with independent-particle optics (10 atoms, 128 k-points, 1 k-point for the optics, 24 empty bands): 29 s on 4 vCPUs (AMD EPYC).", "Together these used 45 vCPU-minutes."]}}